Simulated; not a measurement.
{"formula": "WMo2Cr", "space_group": "F-43m", "property": "relaxed structure and formation energy", "method": {"name": "r²SCAN", "program": "dft", "known_error": "On magnetic metals in our tests, it missed measured formation enthalpies by 0.08 eV per atom and volumes by 2% on average. Its competing phases and elements may have used any of our builds. Put on one zero, their energies agreed within 0.13 meV per atom in nine of ten, but about one magnetic run in fifty ended in another state."}, "notes": ["A learned potential took the relaxation's first steps, and DFT finished it. No distortion of lower symmetry was looked for, except any that an order of spins or orbitals brings, so the crystal may be unstable against one.", "The values with spin–orbit coupling rest on a further run, with no atom moved and the spins started along c. All the others leave it out.", "The hull is built from a list of measured and predicted phases of these elements, in the same method. Most of those were relaxed by a learned potential and then loosely by DFT, which in a few left the potential's cell as it was.", "In our tests the cohesive energies of 22 transition metals missed by 0.4 eV per atom on average, and a compound carries its elements' errors in proportion.", "The states at the Fermi level are averaged over about 0.1 eV.", "A label such as Mo1 counts that element's sites, in the structure's order.", "The formation energy is relative to bcc W, bcc Mo and antiferromagnetic bcc Cr.", "Our list of phases has no other structure of this formula, so none was compared.", "r²SCAN puts the magnetic metals Cr, Fe and Co too low in energy beside many of their compounds, so one that has been made can seem unstable, most of all where that element is among its competing phases. In our tests, the formation energies of CoSb, Co₂P, Zr₂Co, HfCo₂, FeGe, FeSi and Cr₃Si lay about 0.1 to 0.2 eV per atom above measured ones, but those of Pt's alloys with Cr or Fe (CrPt₃, FePt, FePt₃ and Fe₃Pt) lay about as far below.", "r²SCAN can give a metal moments that are too large, or that the real one lacks, and can choose the wrong order."], "values": {"formation_energy_eV_per_atom": 0.115, "energy_above_hull_meV_per_atom": 119, "cohesive_energy_eV_per_atom": 5.56, "band_gap_eV": 0.0, "states_at_fermi_level_per_eV_per_atom": 0.42, "unenhanced_sommerfeld_coefficient_mJ_per_K2_per_mol_of_atoms": 0.98, "density_g_per_cm3": 12.05, "volume_Å3_per_atom": 14.73, "magnetic_order": "ferromagnetic", "kind_of_order_is_decided_in_this_method": true, "net_moment_μB_per_formula_unit": 0.27, "formation_energy_with_spin_orbit_eV_per_atom": 0.121, "band_gap_with_spin_orbit_eV": 0.0, "states_at_fermi_level_with_spin_orbit_per_eV_per_atom": 0.4, "dimensions_of_bonding": 3, "is_polar": false, "nearest_neighbours_Å": {"Mo–Mo": 2.67, "W–Cr": 2.67, "W–Mo": 2.67}, "neighbours": {"W": "10 Mo (4 at 2.67 and 6 at 3.09 Å) and 4 Cr at 2.67 Å", "Mo1": "4 Mo at 2.67 Å, 4 Cr at 2.67 Å and 6 W at 3.09 Å", "Mo2": "4 Mo at 2.67 Å, 4 W at 2.67 Å and 6 Cr at 3.09 Å", "Cr": "4 W at 2.67 Å and 10 Mo (4 at 2.67 and 6 at 3.09 Å)"}, "lowest_mixture_of_other_formulas": [{"formula": "WMo", "space_group": "Pm-3m", "share_of_atoms": 0.5, "formation_energy_eV_per_atom": -0.008, "structure_is_from": "OQMD"}, {"formula": "Cr", "share_of_atoms": 0.25}, {"formula": "Mo", "share_of_atoms": 0.25}], "energy_above_that_mixture_meV_per_atom": 119}, "structure": {"cell": {"a": 6.177}, "sites": [["W", "4a", 0, 0, 0], ["Mo", "4b", 0.5, 0.5, 0.5], ["Mo", "4c", 0.25, 0.25, 0.25], ["Cr", "4d", 0.75, 0.75, 0.75]], "relaxed_in": "r²SCAN", "before_relaxation": {"source": "a calculated one from the Open Quantum Materials Database", "space_group": "F-43m", "cell": {"a": 6.199}, "sites": [["W", "4a", 0, 0, 0], ["Mo", "4b", 0.5, 0.5, 0.5], ["Mo", "4c", 0.25, 0.25, 0.25], ["Cr", "4d", 0.75, 0.75, 0.75]]}}, "run_times": {"relaxation_and_ground_state": ["The learned potential PET-OMat, first guess at the structure, which DFT may not use (4 atoms): 9 s on 4 vCPUs (AMD EPYC).", "r²SCAN single point, 13 runs: from 4 s (4 atoms, 8×8×8 k-mesh, light settings) to 37 s (16 atoms, 128 k-points, spin-polarised, light settings) on 4 vCPUs (AMD EPYC), summing to 3.3 min.", "r²SCAN relaxation, 4 runs (4 atoms): from 7 s (9×9×9 k-mesh, 4 steps) to 18 s (15×15×15 k-mesh, 4 steps) on 4 vCPUs (AMD EPYC), summing to 57 s.", "r²SCAN relaxation, 2 runs (4 atoms, 15×15×15 k-mesh, spin-polarised, 5 steps): 12 to 13 s each on 16 vCPUs (AMD EPYC).", "r²SCAN single point (16 atoms, 128 k-points, spin-polarised, light settings): 97 s on 16 vCPUs (AMD EPYC).", "r²SCAN single point (4 atoms, 8×8×8 k-mesh, spin-polarised, light settings): 11 s on 4 vCPUs (AMD EPYC).", "r²SCAN single point with band energies (4 atoms, 15×15×15 k-mesh, bands at 132 k-points, spin-polarised): 30 s on 4 vCPUs (AMD EPYC).", "r²SCAN single point with density of states (4 atoms, 13×13×13 k-mesh, spin-polarised): 18 s on 4 vCPUs (AMD EPYC).", "r²SCAN+SOC single point with density of states (4 atoms, 13×13×13 k-mesh): 32 s on 16 vCPUs (AMD EPYC).", "Together these used 63 vCPU-minutes."]}}